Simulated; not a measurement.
{"formula": "C16H12NiO12", "space_group": "P-1", "property": "infrared spectrum", "method": {"name": "r²SCAN+rVV10, from the harmonic vibrations at Γ and the Born charges, with those charges from Berry phases, and with the electronic permittivity in HSE06", "program": "dft", "known_error": "In our tests of r²SCAN on 200 measured infrared and Raman lines of 41 crystals, half of the frequencies were within 1.6% and nine in ten within 7%, soft ones worst, but no intensity was compared with a measurement; none of those tests was on a magnet."}, "notes": ["In our tests HSE06's electronic permittivity was 5% below the measured one in MnO, and 7 to 25% below PBEsol+U's in four oxides.", "By symmetry, the optical modes are 60Ag, seen in Raman spectra alone; and 60Au, seen in infrared spectra alone.", "Only a few kinds of bond are examined in naming a mode's motion, so it may also stretch others.", "The lines are at their harmonic, transverse frequencies. Stability away from Γ wasn't calculated. Intensities are areas, averaged over directions and for a mole of the formula as it's written. A relative one has the largest as 100, and is null where symmetry forbids the line. Only the main shares of the kinetic energy are given.", "Harmonic stretches of bonds to H lie several per cent above the real ones.", "The remaining notes are on the crystal's structure and ground state.", "Without a U, the gap in r²SCAN+rVV10 of a compound with moments on an open d shell can be several times too narrow.", "r²SCAN+rVV10 can choose the wrong magnetic order, or give one to a crystal that really has none."], "caution": "The crystal's structure or ground state is in some doubt; see the notes after the results.", "structure": {"cell": {"a": 4.904, "b": 6.287, "c": 12.21, "alpha": 76.31, "beta": 85.35, "gamma": 85.59}, "sites": [["Ni", "1a", 0, 0, 0], ["H", "2i", 0.091, 0.6109, 0.0666], ["H", "2i", 0.1274, 0.0904, 0.1835], ["H", "2i", 0.2717, 0.6537, 0.9552], ["H", "2i", 0.3509, 0.3461, 0.2209], ["H", "2i", 0.4046, 0.0267, 0.1206], ["H", "2i", 0.4252, 0.1065, 0.6583], ["C", "2i", 0.0513, 0.7851, 0.614], ["C", "2i", 0.0982, 0.5236, 0.4538], ["C", "2i", 0.1279, 0.3952, 0.3734], ["C", "2i", 0.2625, 0.6991, 0.4428], ["C", "2i", 0.3125, 0.3239, 0.8261], ["C", "2i", 0.3235, 0.4432, 0.2836], ["C", "2i", 0.4498, 0.7542, 0.3513], ["C", "2i", 0.4797, 0.624, 0.2722], ["O", "2i", 0.0507, 0.9081, 0.6769], ["O", "2i", 0.1906, 0.482, 0.8587], ["O", "2i", 0.2332, 0.7079, 0.0236], ["O", "2i", 0.2256, 0.1077, 0.1095], ["O", "2i", 0.2388, 0.8223, 0.5223], ["O", "2i", 0.2712, 0.1222, 0.8661]], "relaxed_in": "r²SCAN+rVV10", "starting_structure": "a measured one from the Crystallography Open Database"}, "values": {"infrared_active_lines": 60, "strongest_line_cm-1": 3187, "its_intensity_km_per_mol": 4685, "total_intensity_km_per_mol": 26844, "highest_polar_longitudinal_frequency_cm-1": 3613, "lines": [{"frequency_cm-1": 72, "symmetry": "Au", "relative_intensity": 0, "raman_active": false, "kinetic_energy": "O 45%, C 31%, Ni 22%"}, {"frequency_cm-1": 79, "symmetry": "Ag", "relative_intensity": null, "raman_active": true, "kinetic_energy": "C 50%, O 48%", "motion": "turns C₁₆H₄O₈ groups"}, {"frequency_cm-1": 95, "symmetry": "Ag", "relative_intensity": null, "raman_active": true, "kinetic_energy": "O 55%, C 41%", "motion": "turns C₁₆H₄O₈ groups"}, {"frequency_cm-1": 105, "symmetry": "Au", "relative_intensity": 0, "raman_active": false, "kinetic_energy": "O 40%, Ni 29%, C 29%"}, {"frequency_cm-1": 136, "symmetry": "Au", "relative_intensity": 0, "raman_active": false, "kinetic_energy": "O 73%", "motion": "bends C₁₆H₄O₈ groups"}, {"frequency_cm-1": 138, "symmetry": "Ag", "relative_intensity": null, "raman_active": true, "kinetic_energy": "O 55%, C 41%", "motion": "turns C₁₆H₄O₈ groups"}, {"frequency_cm-1": 145, "symmetry": "Ag", "relative_intensity": null, "raman_active": true, "kinetic_energy": "O 78%, C 17%", "motion": "bends C₁₆H₄O₈ groups"}, {"frequency_cm-1": 157, "symmetry": "Au", "relative_intensity": 0, "raman_active": false, "kinetic_energy": "O 64%, C 30%", "motion": "bends C₁₆H₄O₈ groups"}, {"frequency_cm-1": 159, "symmetry": "Ag", "relative_intensity": null, "raman_active": true, "kinetic_energy": "O 80%, C 17%", "motion": "bends C₁₆H₄O₈ groups"}, {"frequency_cm-1": 169, "symmetry": "Ag", "relative_intensity": null, "raman_active": true, "kinetic_energy": "O 79%, C 16%"}, {"frequency_cm-1": 176, "symmetry": "Au", "relative_intensity": 1, "raman_active": false, "kinetic_energy": "O 49%, C 27%, Ni 21%", "motion": "bends C₁₆H₄O₈ groups"}, {"frequency_cm-1": 189, "symmetry": "Au", "relative_intensity": 0, "raman_active": false, "kinetic_energy": "O 65%, C 18%"}, {"frequency_cm-1": 194, "symmetry": "Ag", "relative_intensity": null, "raman_active": true, "kinetic_energy": "O 79%, C 17%"}, {"frequency_cm-1": 198, "symmetry": "Au", "relative_intensity": 0, "raman_active": false, "kinetic_energy": "C 59%, O 28%", "motion": "bends C₁₆H₄O₈ groups"}, {"frequency_cm-1": 200, "symmetry": "Ag", "relative_intensity": null, "raman_active": true, "kinetic_energy": "O 85%"}, {"frequency_cm-1": 210, "symmetry": "Au", "relative_intensity": 0, "raman_active": false, "kinetic_energy": "O 70%"}, {"frequency_cm-1": 218, "symmetry": "Au", "relative_intensity": 0, "raman_active": false, "kinetic_energy": "O 62%, Ni 27%"}, {"frequency_cm-1": 228, "symmetry": "Ag", "relative_intensity": null, "raman_active": true, "kinetic_energy": "O 73%, C 20%", "motion": "shifts H₂O groups"}, {"frequency_cm-1": 234, "symmetry": "Au", "relative_intensity": 0, "raman_active": false, "kinetic_energy": "O 71%, Ni 19%", "motion": "shifts H₂O groups"}, {"frequency_cm-1": 242, "symmetry": "Ag", "relative_intensity": null, "raman_active": true, "kinetic_energy": "O 80%"}, {"frequency_cm-1": 245, "symmetry": "Au", "relative_intensity": 0, "raman_active": false, "kinetic_energy": "O 59%, C 28%", "motion": "bends C₁₆H₄O₈ groups"}, {"frequency_cm-1": 252, "symmetry": "Ag", "relative_intensity": null, "raman_active": true, "kinetic_energy": "O 80%", "motion": "shifts H₂O groups"}, {"frequency_cm-1": 256, "symmetry": "Au", "relative_intensity": 0, "raman_active": false, "kinetic_energy": "O 67%, Ni 19%", "motion": "shifts H₂O groups"}, {"frequency_cm-1": 273, "symmetry": "Au", "relative_intensity": 0, "raman_active": false, "kinetic_energy": "O 59%, C 28%", "motion": "bends C₁₆H₄O₈ groups"}, {"frequency_cm-1": 281, "symmetry": "Ag", "relative_intensity": null, "raman_active": true, "kinetic_energy": "O 52%, C 39%", "motion": "bends C₁₆H₄O₈ groups"}, {"frequency_cm-1": 293, "symmetry": "Au", "relative_intensity": 0, "raman_active": false, "kinetic_energy": "C 46%, O 45%", "motion": "bends C₁₆H₄O₈ groups"}, {"frequency_cm-1": 299, "symmetry": "Ag", "relative_intensity": null, "raman_active": true, "kinetic_energy": "O 86%", "motion": "shifts H₂O groups"}, {"frequency_cm-1": 332, "symmetry": "Ag", "relative_intensity": null, "raman_active": true, "kinetic_energy": "O 74%, C 20%"}, {"frequency_cm-1": 348, "symmetry": "Au", "relative_intensity": 0, "raman_active": false, "kinetic_energy": "O 71%, C 20%", "motion": "bends C₁₆H₄O₈ groups"}, {"frequency_cm-1": 349, "symmetry": "Ag", "relative_intensity": null, "raman_active": true, "kinetic_energy": "O 67%, C 29%", "motion": "bends C₁₆H₄O₈ groups"}, {"frequency_cm-1": 374, "symmetry": "Au", "relative_intensity": 1, "raman_active": false, "kinetic_energy": "O 53%, C 34%", "motion": "bends C₁₆H₄O₈ groups"}, {"frequency_cm-1": 377, "symmetry": "Ag", "relative_intensity": null, "raman_active": true, "kinetic_energy": "C 56%, O 40%", "motion": "bends C₁₆H₄O₈ groups"}, {"frequency_cm-1": 380, "symmetry": "Au", "relative_intensity": 3, "raman_active": false, "kinetic_energy": "O 62%, Ni 25%", "motion": "shifts H₂O groups"}, {"frequency_cm-1": 389, "symmetry": "Au", "relative_intensity": 1, "raman_active": false, "kinetic_energy": "O 64%, Ni 24%", "motion": "stretches Ni–O"}, {"frequency_cm-1": 390, "symmetry": "Ag", "relative_intensity": null, "raman_active": true, "kinetic_energy": "O 58%, C 38%", "motion": "bends C₁₆H₄O₈ groups"}, {"frequency_cm-1": 425, "symmetry": "Au", "relative_intensity": 3, "raman_active": false, "kinetic_energy": "O 53%, C 38%", "motion": "bends C₁₆H₄O₈ groups"}, {"frequency_cm-1": 428, "symmetry": "Ag", "relative_intensity": null, "raman_active": true, "kinetic_energy": "C 53%, O 45%", "motion": "bends C₁₆H₄O₈ groups"}, {"frequency_cm-1": 467, "symmetry": "Au", "relative_intensity": 0, "raman_active": false, "kinetic_energy": "C 69%, O 21%", "motion": "bends C₁₆H₄O₈ groups"}, {"frequency_cm-1": 471, "symmetry": "Ag", "relative_intensity": null, "raman_active": true, "kinetic_energy": "O 65%, C 34%", "motion": "bends C₁₆H₄O₈ groups"}, {"frequency_cm-1": 503, "symmetry": "Ag", "relative_intensity": null, "raman_active": true, "kinetic_energy": "H 68%, C 24%", "motion": "turns H₂O groups"}, {"frequency_cm-1": 513, "symmetry": "Ag", "relative_intensity": null, "raman_active": true, "kinetic_energy": "C 67%, H 23%", "motion": "bends C₁₆H₄O₈ groups"}, {"frequency_cm-1": 524, "symmetry": "Au", "relative_intensity": 13, "raman_active": false, "kinetic_energy": "H 83%", "motion": "turns H₂O groups"}, {"frequency_cm-1": 535, "symmetry": "Au", "relative_intensity": 1, "raman_active": false, "kinetic_energy": "C 67%, O 18%", "motion": "bends C₁₆H₄O₈ groups"}, {"frequency_cm-1": 538, "symmetry": "Ag", "relative_intensity": null, "raman_active": true, "kinetic_energy": "C 43%, O 35%, H 22%", "motion": "bends C₁₆H₄O₈ groups"}, {"frequency_cm-1": 553, "symmetry": "Au", "relative_intensity": 0, "raman_active": false, "kinetic_energy": "C 75%, O 16%", "motion": "bends C₁₆H₄O₈ groups"}, {"frequency_cm-1": 582, "symmetry": "Au", "relative_intensity": 0, "raman_active": false, "kinetic_energy": "O 53%, C 41%", "motion": "bends C₁₆H₄O₈ groups"}, {"frequency_cm-1": 593, "symmetry": "Ag", "relative_intensity": null, "raman_active": true, "kinetic_energy": "H 73%, C 20%", "motion": "turns H₂O groups"}, {"frequency_cm-1": 603, "symmetry": "Au", "relative_intensity": 6, "raman_active": false, "kinetic_energy": "H 80%", "motion": "turns H₂O groups"}, {"frequency_cm-1": 618, "symmetry": "Ag", "relative_intensity": null, "raman_active": true, "kinetic_energy": "C 62%, O 24%"}, {"frequency_cm-1": 631, "symmetry": "Ag", "relative_intensity": null, "raman_active": true, "kinetic_energy": "C 54%, O 23%, H 23%", "motion": "bends C₁₆H₄O₈ groups"}, {"frequency_cm-1": 642, "symmetry": "Au", "relative_intensity": 0, "raman_active": false, "kinetic_energy": "C 61%, O 27%", "motion": "bends C₁₆H₄O₈ groups"}, {"frequency_cm-1": 681, "symmetry": "Ag", "relative_intensity": null, "raman_active": true, "kinetic_energy": "C 62%, O 34%", "motion": "bends C₁₆H₄O₈ groups"}, {"frequency_cm-1": 706, "symmetry": "Au", "relative_intensity": 2, "raman_active": false, "kinetic_energy": "C 76%, O 16%", "motion": "bends C₁₆H₄O₈ groups"}, {"frequency_cm-1": 715, "symmetry": "Au", "relative_intensity": 7, "raman_active": false, "kinetic_energy": "C 55%, O 37%", "motion": "bends C₁₆H₄O₈ groups"}, {"frequency_cm-1": 728, "symmetry": "Ag", "relative_intensity": null, "raman_active": true, "kinetic_energy": "C 78%", "motion": "bends C₁₆H₄O₈ groups"}, {"frequency_cm-1": 746, "symmetry": "Au", "relative_intensity": 5, "raman_active": false, "kinetic_energy": "H 84%", "motion": "turns H₂O groups"}, {"frequency_cm-1": 748, "symmetry": "Ag", "relative_intensity": null, "raman_active": true, "kinetic_energy": "C 71%, O 17%", "motion": "bends C₁₆H₄O₈ groups"}, {"frequency_cm-1": 762, "symmetry": "Ag", "relative_intensity": null, "raman_active": true, "kinetic_energy": "H 84%", "motion": "turns H₂O groups"}, {"frequency_cm-1": 763, "symmetry": "Au", "relative_intensity": 7, "raman_active": false, "kinetic_energy": "C 70%, H 23%", "motion": "bends C₁₆H₄O₈ groups"}, {"frequency_cm-1": 765, "symmetry": "Au", "relative_intensity": 17, "raman_active": false, "kinetic_energy": "H 81%", "motion": "turns H₂O groups"}, {"frequency_cm-1": 766, "symmetry": "Ag", "relative_intensity": null, "raman_active": true, "kinetic_energy": "H 39%, C 33%, O 28%"}, {"frequency_cm-1": 797, "symmetry": "Ag", "relative_intensity": null, "raman_active": true, "kinetic_energy": "H 69%, O 16%, C 15%", "motion": "turns H₂O groups"}, {"frequency_cm-1": 798, "symmetry": "Au", "relative_intensity": 3, "raman_active": false, "kinetic_energy": "C 77%", "motion": "bends C₁₆H₄O₈ groups"}, {"frequency_cm-1": 802, "symmetry": "Ag", "relative_intensity": null, "raman_active": true, "kinetic_energy": "C 71%, H 19%", "motion": "bends C₁₆H₄O₈ groups"}, {"frequency_cm-1": 809, "symmetry": "Au", "relative_intensity": 3, "raman_active": false, "kinetic_energy": "O 58%, C 35%", "motion": "bends C₁₆H₄O₈ groups"}, {"frequency_cm-1": 814, "symmetry": "Ag", "relative_intensity": null, "raman_active": true, "kinetic_energy": "C 92%", "motion": "bends C₁₆H₄O₈ groups"}, {"frequency_cm-1": 858, "symmetry": "Ag", "relative_intensity": null, "raman_active": true, "kinetic_energy": "H 93%", "motion": "turns H₂O groups"}, {"frequency_cm-1": 869, "symmetry": "Au", "relative_intensity": 2, "raman_active": false, "kinetic_energy": "H 92%", "motion": "turns H₂O groups"}, {"frequency_cm-1": 903, "symmetry": "Ag", "relative_intensity": null, "raman_active": true, "kinetic_energy": "C 52%, H 32%, O 15%"}, {"frequency_cm-1": 904, "symmetry": "Au", "relative_intensity": 2, "raman_active": false, "kinetic_energy": "C 56%, O 26%, H 19%"}, {"frequency_cm-1": 930, "symmetry": "Au", "relative_intensity": 3, "raman_active": false, "kinetic_energy": "H 49%, C 39%", "motion": "bends C₁₆H₄O₈ groups"}, {"frequency_cm-1": 933, "symmetry": "Ag", "relative_intensity": null, "raman_active": true, "kinetic_energy": "H 47%, C 38%, O 15%", "motion": "bends C₁₆H₄O₈ groups"}, {"frequency_cm-1": 948, "symmetry": "Ag", "relative_intensity": null, "raman_active": true, "kinetic_energy": "H 70%, C 21%"}, {"frequency_cm-1": 952, "symmetry": "Au", "relative_intensity": 1, "raman_active": false, "kinetic_energy": "H 71%, C 23%", "motion": "bends C₁₆H₄O₈ groups"}, {"frequency_cm-1": 968, "symmetry": "Ag", "relative_intensity": null, "raman_active": true, "kinetic_energy": "H 73%, C 25%", "motion": "bends C₁₆H₄O₈ groups"}, {"frequency_cm-1": 969, "symmetry": "Au", "relative_intensity": 4, "raman_active": false, "kinetic_energy": "H 73%, C 23%", "motion": "bends C₁₆H₄O₈ groups"}, {"frequency_cm-1": 999, "symmetry": "Au", "relative_intensity": 2, "raman_active": false, "kinetic_energy": "C 54%, O 35%", "motion": "stretches C–C"}, {"frequency_cm-1": 1025, "symmetry": "Au", "relative_intensity": 0, "raman_active": false, "kinetic_energy": "C 90%", "motion": "stretches C–C"}, {"frequency_cm-1": 1057, "symmetry": "Ag", "relative_intensity": null, "raman_active": true, "kinetic_energy": "O 52%, C 44%", "motion": "stretches C–O antisymmetrically"}, {"frequency_cm-1": 1123, "symmetry": "Au", "relative_intensity": 12, "raman_active": false, "kinetic_energy": "C 65%, O 25%", "motion": "stretches C–O antisymmetrically"}, {"frequency_cm-1": 1124, "symmetry": "Ag", "relative_intensity": null, "raman_active": true, "kinetic_energy": "H 48%, C 43%"}, {"frequency_cm-1": 1143, "symmetry": "Au", "relative_intensity": 0, "raman_active": false, "kinetic_energy": "H 60%, C 30%", "motion": "bends C₁₆H₄O₈ groups"}, {"frequency_cm-1": 1150, "symmetry": "Ag", "relative_intensity": null, "raman_active": true, "kinetic_energy": "C 71%, O 23%"}, {"frequency_cm-1": 1224, "symmetry": "Au", "relative_intensity": 3, "raman_active": false, "kinetic_energy": "H 55%, C 39%", "motion": "bends C₁₆H₄O₈ groups"}, {"frequency_cm-1": 1256, "symmetry": "Ag", "relative_intensity": null, "raman_active": true, "kinetic_energy": "C 51%, H 44%", "motion": "bends C₁₆H₄O₈ groups"}, {"frequency_cm-1": 1261, "symmetry": "Ag", "relative_intensity": null, "raman_active": true, "kinetic_energy": "C 58%, H 29%"}, {"frequency_cm-1": 1322, "symmetry": "Au", "relative_intensity": 25, "raman_active": false, "kinetic_energy": "C 76%, O 20%"}, {"frequency_cm-1": 1349, "symmetry": "Ag", "relative_intensity": null, "raman_active": true, "kinetic_energy": "C 74%, H 24%", "motion": "stretches C–C"}, {"frequency_cm-1": 1388, "symmetry": "Au", "relative_intensity": 27, "raman_active": false, "kinetic_energy": "C 84%", "motion": "stretches C–C"}, {"frequency_cm-1": 1402, "symmetry": "Au", "relative_intensity": 11, "raman_active": false, "kinetic_energy": "C 82%, O 16%", "motion": "stretches C–C antisymmetrically"}, {"frequency_cm-1": 1409, "symmetry": "Ag", "relative_intensity": null, "raman_active": true, "kinetic_energy": "C 91%", "motion": "stretches C–C antisymmetrically"}, {"frequency_cm-1": 1412, "symmetry": "Ag", "relative_intensity": null, "raman_active": true, "kinetic_energy": "C 77%, O 22%", "motion": "stretches C–O symmetrically"}, {"frequency_cm-1": 1421, "symmetry": "Au", "relative_intensity": 2, "raman_active": false, "kinetic_energy": "C 79%, H 19%", "motion": "stretches C–C"}, {"frequency_cm-1": 1467, "symmetry": "Ag", "relative_intensity": null, "raman_active": true, "kinetic_energy": "C 90%", "motion": "stretches C–C"}, {"frequency_cm-1": 1483, "symmetry": "Au", "relative_intensity": 0, "raman_active": false, "kinetic_energy": "C 77%, H 20%", "motion": "stretches C–C"}, {"frequency_cm-1": 1548, "symmetry": "Ag", "relative_intensity": null, "raman_active": true, "kinetic_energy": "C 88%", "motion": "stretches C–C antisymmetrically"}, {"frequency_cm-1": 1562, "symmetry": "Au", "relative_intensity": 30, "raman_active": false, "kinetic_energy": "C 74%, O 17%"}, {"frequency_cm-1": 1588, "symmetry": "Au", "relative_intensity": 18, "raman_active": false, "kinetic_energy": "C 82%", "motion": "stretches C–C"}, {"frequency_cm-1": 1601, "symmetry": "Ag", "relative_intensity": null, "raman_active": true, "kinetic_energy": "C 72%, O 26%", "motion": "stretches C–O antisymmetrically"}, {"frequency_cm-1": 1628, "symmetry": "Ag", "relative_intensity": null, "raman_active": true, "kinetic_energy": "C 95%", "motion": "stretches C–C antisymmetrically"}, {"frequency_cm-1": 1634, "symmetry": "Au", "relative_intensity": 11, "raman_active": false, "kinetic_energy": "C 64%, H 32%", "motion": "stretches C–C antisymmetrically"}, {"frequency_cm-1": 1638, "symmetry": "Au", "relative_intensity": 9, "raman_active": false, "kinetic_energy": "H 66%, C 28%", "motion": "bends H₂O groups"}, {"frequency_cm-1": 1646, "symmetry": "Ag", "relative_intensity": null, "raman_active": true, "kinetic_energy": "C 76%, H 21%", "motion": "stretches C–C antisymmetrically"}, {"frequency_cm-1": 1650, "symmetry": "Ag", "relative_intensity": null, "raman_active": true, "kinetic_energy": "H 75%, C 20%", "motion": "bends H₂O groups"}, {"frequency_cm-1": 1674, "symmetry": "Au", "relative_intensity": 5, "raman_active": false, "kinetic_energy": "H 79%", "motion": "bends H₂O groups"}, {"frequency_cm-1": 1693, "symmetry": "Ag", "relative_intensity": null, "raman_active": true, "kinetic_energy": "H 92%", "motion": "bends H₂O groups"}, {"frequency_cm-1": 1729, "symmetry": "Ag", "relative_intensity": null, "raman_active": true, "kinetic_energy": "C 66%, O 33%", "motion": "stretches C–O"}, {"frequency_cm-1": 1740, "symmetry": "Au", "relative_intensity": 49, "raman_active": false, "kinetic_energy": "C 70%, O 30%", "motion": "stretches C–O"}, {"frequency_cm-1": 3163, "symmetry": "Ag", "relative_intensity": null, "raman_active": true, "kinetic_energy": "H 92%", "motion": "stretches C–H"}, {"frequency_cm-1": 3163, "symmetry": "Au", "relative_intensity": 7, "raman_active": false, "kinetic_energy": "H 92%", "motion": "stretches C–H"}, {"frequency_cm-1": 3170, "symmetry": "Ag", "relative_intensity": null, "raman_active": true, "kinetic_energy": "H 94%", "motion": "stretches O–H"}, {"frequency_cm-1": 3187, "symmetry": "Au", "relative_intensity": 100, "raman_active": false, "kinetic_energy": "H 94%", "motion": "stretches O–H"}, {"frequency_cm-1": 3206, "symmetry": "Au", "relative_intensity": 2, "raman_active": false, "kinetic_energy": "H 92%", "motion": "stretches C–H"}, {"frequency_cm-1": 3206, "symmetry": "Ag", "relative_intensity": null, "raman_active": true, "kinetic_energy": "H 92%", "motion": "stretches C–H"}, {"frequency_cm-1": 3381, "symmetry": "Ag", "relative_intensity": null, "raman_active": true, "kinetic_energy": "H 94%", "motion": "stretches O–H"}, {"frequency_cm-1": 3384, "symmetry": "Au", "relative_intensity": 47, "raman_active": false, "kinetic_energy": "H 95%", "motion": "stretches O–H"}, {"frequency_cm-1": 3555, "symmetry": "Au", "relative_intensity": 58, "raman_active": false, "kinetic_energy": "H 94%", "motion": "stretches O–H"}, {"frequency_cm-1": 3563, "symmetry": "Ag", "relative_intensity": null, "raman_active": true, "kinetic_energy": "H 94%", "motion": "stretches O–H"}, {"frequency_cm-1": 3583, "symmetry": "Ag", "relative_intensity": null, "raman_active": true, "kinetic_energy": "H 94%", "motion": "stretches O–H"}, {"frequency_cm-1": 3592, "symmetry": "Au", "relative_intensity": 59, "raman_active": false, "kinetic_energy": "H 94%", "motion": "stretches O–H"}]}, "ground_state": {"method": "r²SCAN+rVV10", "program": "dft", "energy_above_hull_meV_per_atom": 132, "magnetic_order": "ferromagnetic", "kind_of_order_is_decided_in_this_method": false}, "notes_on_the_results": {"notes": ["The Born charges, as means over directions and each element's atoms, are 2.12 for Ni, 0.52 for H, 0.46 for C and −1.31 for O. A line's dipole needn't follow from the mean Born charges, since their principal values run from 1.64 to 2.72 for Ni, from 0.15 to 1.65 for H, from −0.96 to 3.27 for C and from −2.73 to −0.31 for O.", "The remaining notes are on the crystal's structure and ground state.", "Its volume ends 7% smaller than in the measured structure from which it began. The calculation leaves out thermal and zero-point expansion.", "The magnetic order is undecided, since the lowest states are too close to rank with confidence."]}, "run_times": {"this_property": ["r²SCAN+rVV10 finite-difference Γ-point phonons with their ground state (41 atoms, 48 k-points, spin-polarised): 54 min on 16 vCPUs (Intel Xeon).", "r²SCAN+rVV10 single point with Berry-phase polarisation, 124 runs (41 atoms, 90 k-points, spin-polarised): 24 s to 2.2 min each on 16 vCPUs, summing to 1.9 h.", "HSE06 single point (41 atoms, 12 k-points, spin-polarised): 42 s on 16 vCPUs (AMD EPYC).", "HSE06 DFPT permittivity and Born charges with their ground state (41 atoms, 12 k-points, further k-points of its own for the field's response, spin-polarised): 5.9 min on 32 vCPUs (Intel Xeon).", "Together these used 48 vCPU-hours."]}}